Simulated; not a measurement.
{"material": "Na(110) on C(001) (diamond structure)", "family": "metal films on covalent crystals", "design": {"metal": "Na(110)", "substrate": "diamond(001)"}, "interface": "Na(110) on C(001) (diamond structure)", "metal_structure": "bcc", "model": "A clean film on a clean face, at 0 K. It is strained to a common cell with at least six of its atoms to a layer, and never to a smaller one or a multiple of that, even where the two lattices match, so it usually meets the face at many different sites. The work of adhesion is the work to part them, or twice the metal's surface energy if that is less. The contact angle follows from it by the Young–Dupré equation.", "method": "r²SCAN+rVV10 with PAW at 450 eV, in the DFT code. The learned potential PET-MAD searched for the face's reconstruction and the film's placing, and DFT relaxed the lowest that it found, with the ceramic's lower half held and the film's outer layers rigid. There is no dipole correction. Each material's crystal and surface energy, and an insulator's band edges, were calculated once beforehand, and aren't among this design's timed runs.", "check_against_measurements": {"summary": "This method failed its check. The work of adhesion was compared with published wetting, mostly read at second hand. Nearly all is of liquid drops, whose works were divided by 0.78, the median ratio of the liquids' measured tensions to the calculated surface energies. On 27 pairs, changes were 0.65 J/m² off, where 0.45 was allowed and predicting none gives 0.61, and the values were 0.7 J/m² too high on average, perhaps because the measured faces were oxidised. Changes of metal on one crystal were 0.44 off, against 0.70, and changes of crystal 0.92, against 0.36. The angle was not scored, and the height and the barrier are unchecked. Only six of the listed crystals were compared, and no film of Sb, Bi or a compound.", "properties": {}}, "caution": "Some of these results are doubtful; see the notes after them.", "work_of_adhesion_J_per_m2": 0.53, "work_to_part_J_per_m2": 1.28, "work_to_part_before_sides_relax_J_per_m2": 1.65, "work_to_part_by_PET_MAD_J_per_m2": 1.02, "given_back_as_sides_relax_J_per_m2": {"film": 0.08, "ceramic": 0.29}, "contact_angle_degrees": 0, "metal_surface_energy_J_per_m2": 0.26, "ceramic_surface_energy_mean_of_both_faces_J_per_m2": 5.57, "first_layer_above_highest_ceramic_atom_angstrom": 1.85, "first_layer_to_nearest_ceramic_atom": {"Na–C": {"least_angstrom": 2.59, "mean_angstrom": 2.62, "film_atoms": 6, "film_atoms_near_the_least": 6, "near_means_within_angstrom": 0.35}}, "in_the_top_angstrom_of_a_cell_of_the_bare_face": "4 C", "area_angstrom2": 76.0, "film_principal_strains": [0.0353, -0.0239], "angle_as_laid_between_film_shortest_in_plane_bond_and_face_shortest_repeat_degrees": 45.0, "k_mesh": [4, 3, 1], "electron_barrier_with_HSE06_edges_eV": 3.84, "ceramic_HSE06_gap_on_its_mesh_eV": 5.34, "barrier_range_over_the_middle_atoms_eV": 0.47, "barrier_definition": "The bulk's HSE06 conduction edge, lined up on the electrostatic potential at the slab's middle atoms, less the slab's r²SCAN+rVV10 Fermi level. The range is the span of those atoms' line-ups. That span is between single sites of a thin, relaxed slab, and isn't the mean's error. In 173 test designs the innermost atoms alone moved the mean by at most about 0.25 eV.", "bulk_HSE06_and_r2SCAN_edges_seconds_on_16_CPUs": 7, "structure_relaxed_by_PET_MAD": {"cell_angstrom": [[5.032, 5.032, 0.0], [-10.064, 5.032, 0.0], [0.0, 0.0, 29.888]], "elements": ["C", "C", "C", "C", "C", "C", "C", "C", "C", "C", "C", "C", "C", "C", "C", "C", "C", "C", "C", "C", "C", "C", "C", "C", "C", "C", "C", "C", "C", "C", "C", "C", "C", "C", "C", "C", "C", "C", "C", "C", "C", "C", "C", "C", "C", "C", "C", "C", "C", "C", "C", "C", "C", "C", "C", "C", "C", "C", "C", "C", "C", "C", "C", "C", "C", "C", "C", "C", "C", "C", "C", "C", "C", "C", "C", "C", "C", "C", "C", "C", "C", "C", "C", "C", "C", "C", "C", "C", "C", "C", "C", "C", "C", "C", "C", "C", "C", "C", "C", "C", "C", "C", "C", "C", "C", "C", "C", "C", "C", "C", "C", "C", "C", "C", "C", "C", "C", "C", "C", "C", "Na", "Na", "Na", "Na", "Na", "Na", "Na", "Na", "Na", "Na", "Na", "Na", "Na", "Na", "Na", "Na", "Na", "Na", "Na", "Na", "Na", "Na", "Na", "Na"], "positions_angstrom": [[-4.344, 3.776, 5.5], [-4.344, 6.292, 5.5], [-4.344, 8.807, 5.5], [0.687, 1.26, 5.5], [0.687, 3.776, 5.5], [0.687, 6.292, 5.5], [-0.688, 3.776, 5.5], [-0.688, 6.292, 5.5], [-5.72, 3.776, 5.5], [-5.72, 6.292, 5.5], [-5.72, 8.808, 5.5], [-0.688, 1.26, 5.5], [-3.866, 2.517, 6.179], [-3.866, 5.033, 6.179], [-3.866, 7.549, 6.179], [-8.898, 5.033, 6.179], [1.165, 2.517, 6.179], [1.165, 5.033, 6.179], [-1.166, 2.518, 6.179], [-1.166, 5.034, 6.179], [-1.166, 7.549, 6.179], [-6.198, 5.034, 6.179], [-6.198, 7.549, 6.179], [3.866, 5.034, 6.179], [-5.032, 2.517, 7.237], [-5.032, 5.033, 7.237], [-5.032, 7.549, 7.237], [-0.0, 0.001, 7.237], [-0.0, 2.517, 7.237], [-0.0, 5.033, 7.237], [-2.516, 2.517, 6.983], [-2.516, 5.033, 6.983], [-2.516, 7.549, 6.983], [-7.548, 5.033, 6.983], [2.516, 2.517, 6.983], [2.516, 5.033, 6.983], [-2.516, 3.775, 7.928], [-2.516, 6.291, 7.928], [-7.548, 3.775, 7.928], [-7.548, 6.291, 7.928], [2.516, 3.775, 7.928], [-2.516, 1.259, 7.928], [-5.032, 3.775, 8.072], [-5.032, 6.291, 8.072], [-5.032, 8.807, 8.072], [-0.0, 1.259, 8.072], [-0.0, 3.775, 8.072], [-0.0, 6.291, 8.072], [-3.774, 3.774, 8.896], [-3.774, 6.29, 8.896], [-3.774, 8.806, 8.896], [1.258, 1.258, 8.896], [1.258, 3.774, 8.896], [1.258, 6.29, 8.896], [-1.258, 3.774, 8.896], [-1.258, 6.29, 8.896], [-6.29, 3.774, 8.896], [-6.29, 6.29, 8.896], [3.774, 3.774, 8.896], [-1.258, 1.258, 8.896], [-3.75, 2.516, 9.786], [-3.75, 5.032, 9.786], [-3.75, 7.548, 9.786], [-8.782, 5.032, 9.785], [1.282, 2.516, 9.786], [1.282, 5.032, 9.786], [-1.283, 2.516, 9.785], [-1.283, 5.032, 9.785], [-1.283, 7.548, 9.785], [-6.315, 5.032, 9.785], [-6.315, 7.548, 9.785], [3.749, 5.032, 9.785], [-5.033, 2.516, 10.611], [-5.033, 5.033, 10.611], [-5.033, 7.548, 10.611], [-0.001, 0.001, 10.611], [-0.001, 2.516, 10.611], [-0.001, 5.034, 10.611], [-2.516, 2.515, 10.744], [-2.517, 5.033, 10.744], [-2.517, 7.547, 10.744], [-7.549, 5.033, 10.744], [2.515, 2.515, 10.744], [2.515, 5.033, 10.744], [-2.517, 3.774, 11.676], [-2.518, 6.29, 11.68], [-7.549, 3.774, 11.675], [-7.549, 6.29, 11.679], [2.515, 3.775, 11.675], [-2.517, 1.258, 11.68], [-0.001, 6.291, 11.443], [-5.032, 3.774, 11.443], [-5.033, 6.291, 11.443], [-5.033, 8.807, 11.444], [-0.001, 1.259, 11.442], [-0.001, 3.775, 11.443], [-3.874, 3.773, 12.481], [-3.873, 6.289, 12.482], [-3.875, 8.805, 12.481], [1.16, 1.257, 12.482], [1.157, 3.774, 12.48], [1.16, 6.29, 12.482], [-1.163, 3.774, 12.482], [-1.165, 6.289, 12.484], [-6.194, 3.774, 12.481], [-6.197, 6.29, 12.483], [-6.194, 8.806, 12.482], [-1.165, 1.258, 12.484], [-4.309, 2.515, 13.213], [-4.31, 5.031, 13.213], [-4.31, 7.546, 13.215], [-9.34, 5.032, 13.216], [0.722, 2.515, 13.211], [0.722, 5.032, 13.215], [-0.728, 2.515, 13.214], [-0.73, 5.031, 13.216], [-0.729, 7.546, 13.217], [-5.761, 5.03, 13.216], [-5.763, 7.546, 13.218], [4.302, 5.032, 13.22], [-2.528, 8.751, 14.911], [-0.002, 6.294, 15.476], [-7.538, 8.861, 14.907], [-0.051, 11.307, 15.472], [2.514, 8.806, 14.968], [-4.983, 11.341, 15.474], [-3.693, 9.97, 18.533], [-0.209, 8.652, 18.372], [2.711, 6.438, 18.36], [-6.401, 7.629, 18.528], [-2.734, 6.127, 18.358], [0.183, 3.914, 18.375], [-3.384, 7.947, 21.411], [-0.03, 6.27, 21.411], [-6.739, 9.624, 21.411], [-0.868, 10.463, 21.411], [2.486, 8.786, 21.411], [-4.223, 12.14, 21.411], [-3.804, 10.044, 24.388], [-0.449, 8.366, 24.388], [2.906, 6.689, 24.388], [-6.32, 7.528, 24.388], [-2.965, 5.85, 24.388], [0.39, 4.173, 24.388]]}, "structure_relaxed_by_DFT": {"cell_angstrom": [[5.032, 5.032, 0.0], [-10.064, 5.032, 0.0], [0.0, 0.0, 29.888]], "elements": ["C", "C", "C", "C", "C", "C", "C", "C", "C", "C", "C", "C", "C", "C", "C", "C", "C", "C", "C", "C", "C", "C", "C", "C", "C", "C", "C", "C", "C", "C", "C", "C", "C", "C", "C", "C", "C", "C", "C", "C", "C", "C", "C", "C", "C", "C", "C", "C", "C", "C", "C", "C", "C", "C", "C", "C", "C", "C", "C", "C", "C", "C", "C", "C", "C", "C", "C", "C", "C", "C", "C", "C", "C", "C", "C", "C", "C", "C", "C", "C", "C", "C", "C", "C", "C", "C", "C", "C", "C", "C", "C", "C", "C", "C", "C", "C", "C", "C", "C", "C", "C", "C", "C", "C", "C", "C", "C", "C", "C", "C", "C", "C", "C", "C", "C", "C", "C", "C", "C", "C", "Na", "Na", "Na", "Na", "Na", "Na", "Na", "Na", "Na", "Na", "Na", "Na", "Na", "Na", "Na", "Na", "Na", "Na", "Na", "Na", "Na", "Na", "Na", "Na"], "positions_angstrom": [[-4.344, 3.776, 5.5], [-4.344, 6.292, 5.5], [-4.344, 8.807, 5.5], [0.687, 1.26, 5.5], [0.687, 3.776, 5.5], [0.687, 6.292, 5.5], [-0.688, 3.776, 5.5], [-0.688, 6.292, 5.5], [-5.72, 3.776, 5.5], [-5.72, 6.292, 5.5], [-5.72, 8.808, 5.5], [-0.688, 1.26, 5.5], [-3.866, 2.517, 6.179], [-3.866, 5.033, 6.179], [-3.866, 7.549, 6.179], [-8.898, 5.033, 6.179], [1.165, 2.517, 6.179], [1.165, 5.033, 6.179], [-1.166, 2.518, 6.179], [-1.166, 5.034, 6.179], [-1.166, 7.549, 6.179], [-6.198, 5.034, 6.179], [-6.198, 7.549, 6.179], [3.866, 5.034, 6.179], [-5.032, 2.517, 7.237], [-5.032, 5.033, 7.237], [-5.032, 7.549, 7.237], [-0.0, 0.001, 7.237], [-0.0, 2.517, 7.237], [-0.0, 5.033, 7.237], [-2.516, 2.517, 6.983], [-2.516, 5.033, 6.983], [-2.516, 7.549, 6.983], [-7.548, 5.033, 6.983], [2.516, 2.517, 6.983], [2.516, 5.033, 6.983], [-2.516, 3.775, 7.928], [-2.516, 6.291, 7.928], [-7.548, 3.775, 7.928], [-7.548, 6.291, 7.928], [2.516, 3.775, 7.928], [-2.516, 1.259, 7.928], [-5.032, 3.775, 8.072], [-5.032, 6.291, 8.072], [-5.032, 8.807, 8.072], [-0.0, 1.259, 8.072], [-0.0, 3.775, 8.072], [-0.0, 6.291, 8.072], [-3.774, 3.774, 8.896], [-3.774, 6.29, 8.896], [-3.774, 8.806, 8.896], [1.258, 1.258, 8.896], [1.258, 3.774, 8.896], [1.258, 6.29, 8.896], [-1.258, 3.774, 8.896], [-1.258, 6.29, 8.896], [-6.29, 3.774, 8.896], [-6.29, 6.29, 8.896], [3.774, 3.774, 8.896], [-1.258, 1.258, 8.896], [-3.747, 2.516, 9.784], [-3.747, 5.032, 9.784], [-3.747, 7.548, 9.784], [-8.779, 5.032, 9.784], [1.284, 2.516, 9.784], [1.284, 5.032, 9.784], [-1.284, 2.516, 9.784], [-1.284, 5.032, 9.784], [-1.284, 7.548, 9.784], [-6.316, 5.032, 9.784], [-6.316, 7.548, 9.784], [3.748, 5.032, 9.784], [-5.032, 2.515, 10.61], [-5.032, 5.032, 10.61], [-5.032, 7.547, 10.611], [0.0, 0.0, 10.611], [0.0, 2.516, 10.61], [-0.0, 5.033, 10.61], [-2.516, 2.515, 10.747], [-2.516, 5.033, 10.747], [-2.516, 7.547, 10.747], [-7.548, 5.032, 10.747], [2.516, 2.515, 10.747], [2.516, 5.033, 10.747], [-2.516, 3.774, 11.682], [-2.516, 6.29, 11.687], [-7.548, 3.774, 11.682], [-7.548, 6.29, 11.687], [2.516, 3.774, 11.682], [-2.516, 1.258, 11.687], [0.0, 6.29, 11.448], [-5.032, 3.774, 11.448], [-5.032, 6.29, 11.448], [-5.032, 8.806, 11.448], [0.0, 1.258, 11.448], [0.0, 3.774, 11.447], [-3.868, 3.774, 12.486], [-3.865, 6.29, 12.488], [-3.868, 8.806, 12.486], [1.168, 1.258, 12.488], [1.164, 3.774, 12.485], [1.168, 6.29, 12.488], [-1.164, 3.774, 12.486], [-1.167, 6.29, 12.488], [-6.196, 3.773, 12.486], [-6.2, 6.29, 12.488], [-6.196, 8.806, 12.487], [-1.167, 1.258, 12.488], [-4.293, 2.515, 13.22], [-4.294, 5.033, 13.219], [-4.294, 7.546, 13.22], [-9.324, 5.033, 13.221], [0.739, 2.516, 13.218], [0.739, 5.033, 13.221], [-0.737, 2.515, 13.219], [-0.739, 5.033, 13.22], [-0.738, 7.546, 13.221], [-5.771, 5.032, 13.219], [-5.771, 7.547, 13.22], [4.294, 5.034, 13.221], [-2.518, 8.785, 14.759], [-0.003, 6.288, 15.39], [-7.545, 8.83, 14.759], [-0.031, 11.308, 15.38], [2.515, 8.806, 14.762], [-5.001, 11.336, 15.38], [-3.681, 9.958, 18.409], [-0.243, 8.633, 18.34], [2.712, 6.476, 18.284], [-6.417, 7.623, 18.408], [-2.733, 6.081, 18.288], [0.216, 3.93, 18.342], [-3.384, 7.95, 21.354], [-0.029, 6.272, 21.354], [-6.738, 9.627, 21.354], [-0.868, 10.466, 21.354], [2.487, 8.788, 21.354], [-4.222, 12.143, 21.354], [-3.803, 10.046, 24.331], [-0.448, 8.369, 24.331], [2.906, 6.692, 24.331], [-6.319, 7.53, 24.331], [-2.964, 5.853, 24.331], [0.39, 4.176, 24.331]]}, "work_of_adhesion_is_capped": "The calculated work to part is larger than the metal's own work of cohesion, so the work of adhesion is the latter. The work to part is the interface's, and a margin of under about 0.1 J/m² doesn't settle which would break first.", "notes_on_the_results": {"warnings": ["The first layer's atoms have moved sideways against one another by 0.9 Å in rms, so that layer has turned or rearranged under the rest of the film, and the results are for that structure. In PET-MAD this placing takes 1.02 J/m² to part, against a median of 1.02 for all 16."]}, "run_times": ["search of a film's placings with PET-MAD (144 atoms): 124 s on 16 vCPUs (AMD EPYC).", "r²SCAN+rVV10 relaxation of a slab, 5 runs (24 to 144 atoms): 34 to 528 s each on 16 vCPUs (AMD EPYC, Intel Xeon).", "r²SCAN+rVV10 levels of a slab (144 atoms): 69 s on 16 vCPUs (Intel Xeon)."]}